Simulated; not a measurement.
{"formula": "Ca2Ge", "space_group": "Pnma", "property": "the gap, split-off energies, and Rashba and valley splittings of an insulator", "method": {"name": "a study of the band edges with spin–orbit coupling, starting from the crystal as relaxed in r²SCAN", "program": "dft", "settings": {"functional": "r2SCAN"}, "run_in": "r²SCAN with spin–orbit coupling", "as_run": ["The DFT code calculated the crystal again in r²SCAN with spin–orbit coupling, self-consistently and with no atom moved."], "in_general": "The DFT code finds the band edges self-consistently with spin–orbit coupling, on the ground state's structure. A Rashba or other linear coefficient is half the slope at which the spins' branches part, from where time reversal joins them. In r²SCAN, split-off energies lie typically 5% under the measurements in Carrier and Wei (arXiv:cond-mat/0403409). One giant Rashba splitting matches Sakano's photoemission (arXiv:1205.3005). The gaps are too narrow. The DFT code gives the levels and spins. Our own scripts take their differences and slopes, and take the crystal field out of a split-off energy by Hopfield's model.", "caveats": ["This is the usual orthorhombic Ca₂Ge. A hexagonal structure has also been reported, whose bonds are implausible."]}, "notes": ["The DFT code calculated the crystal again in r²SCAN with spin–orbit coupling, self-consistently and with no atom moved.", "The crystal has an inversion, which with time reversal keeps every level twofold, so no band's spins are split."], "structure": {"cell": {"a": 7.654, "b": 4.832, "c": 9.015}, "sites": [["Ca", "4c", 0.0188, 0.25, 0.1768], ["Ca", "4c", 0.1531, 0.25, 0.5757], ["Ge", "4c", 0.2536, 0.25, 0.8966]], "relaxed_in": "r²SCAN", "starting_structure": "a calculated one from the Materials Project"}, "values": {"band_gap_with_spin–orbit_coupling_in_r²SCAN_in_eV": 0.6, "split-off_energy_of_the_valence_edge_in_r²SCAN_in_eV": null, "spin_splitting_at_the_valence_edge_in_r²SCAN_in_meV": 0, "linear_coefficient_of_the_valence_edge's_spin_splitting_in_r²SCAN_in_eV_Å": 0, "share_of_Rashba's_pattern_in_the_valence_edge's_spins_in_r²SCAN_in_%": 0, "share_of_the_valence_edge's_spins_on_one_axis_in_r²SCAN_in_%": null, "overall_share_of_the_valence_edge's_spins_on_one_axis_in_r²SCAN_in_%": null, "split-off_energy_of_the_conduction_edge_in_r²SCAN_in_eV": null, "spin_splitting_at_the_conduction_edge_in_r²SCAN_in_meV": 0, "linear_coefficient_of_the_conduction_edge's_spin_splitting_in_r²SCAN_in_eV_Å": 0, "share_of_Rashba's_pattern_in_the_conduction_edge's_spins_in_r²SCAN_in_%": 0, "share_of_the_conduction_edge's_spins_on_one_axis_in_r²SCAN_in_%": null, "overall_share_of_the_conduction_edge's_spins_on_one_axis_in_r²SCAN_in_%": null, "valley_splitting_of_the_valence_edge_in_r²SCAN_in_meV": 0}, "notes_on_the_results": {"notes": ["Band gap with the coupling: 0.60 eV, direct, at Γ, against 0.60 eV without it.", "Without the coupling, neither edge is a threefold level that lies clear of the other bands, so no split-off energy is given."]}, "run_times": {"this_calculation": ["r²SCAN+SOC single point with band energies (12 atoms, 54 k-points, with a search for the band edges over many further k-points): 15 s on 16 vCPUs (AMD EPYC)."]}}